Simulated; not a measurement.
{"formula": "AgOF2", "space_group": "C2", "property": "Bader charges", "method": {"name": "r²SCAN+rVV10, with Bader's analysis of the density", "program": "our DFT code", "known_error": "In our tests on over 100 crystals, our DFT code's and VASP's mean charges of an element differed by 0.01 e in the median, and by about 0.3 e at most, in perchlorates, where our DFT code's match a calculation with all the electrons."}, "notes": ["A Bader charge is not an oxidation state: in a salt it's usually smaller, and in an alloy it also counts how the atoms share the space.", "Our own script averages the atoms' charges, and gives any maximum of the density on a bond between two like atoms of a non-metal or metalloid to those atoms.", "The remaining notes are on the crystal's structure and ground state.", "Without a U, the gap in r²SCAN+rVV10 of a compound with moments on an open d shell can be several times too narrow.", "r²SCAN+rVV10 can choose the wrong magnetic order, or give one to a crystal that really has none."], "structure": {"cell": {"a": 11.912, "b": 3.811, "c": 5.795, "beta": 93.15}, "sites": [["Ag", "4c", 0.2489, 0, 0.2465], ["O", "4c", 0.0012, 0.3937, 0.3962], ["F", "4c", 0.1693, 0.5892, 0.0597], ["F", "4c", 0.1748, 0.9049, 0.5604]], "relaxed_in": "r²SCAN+rVV10", "starting_structure": "a calculated one from the Alexandria database"}, "values": {"mean_charges_e": {"Ag": 1.25, "O": 0.0, "F": -0.63}, "mean_basin_volumes_Å3": {"Ag": 16.5, "O": 15.0, "F": 14.2}}, "ground_state": {"method": "r²SCAN+rVV10", "program": "our DFT code", "energy_above_hull_meV_per_atom": 79, "magnetic_order": "antiferromagnetic"}, "notes_on_the_results": {"notes": ["The basins leave out 9% of the cell, where the density is under 0.001 electrons per bohr³.", "The remaining notes are on the crystal's structure and ground state.", "The crystal's relaxation began in space group P1 with 8 atoms in the primitive cell, and ended within 0.03 Å of the higher symmetry of space group C2."]}, "run_times": {"this_property": ["Our DFT code, r²SCAN+rVV10 single point with Bader charges (16 atoms, 180 k-points, spin-polarised): 52 s on 16 vCPUs (AMD EPYC)."]}}